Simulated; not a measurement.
{"formula": "K2Ca2OsO6", "space_group": "C2/m", "property": "relaxed structure and formation energy", "method": {"name": "r²SCAN", "program": "dft", "known_error": "On oxides and halides in our tests, it missed measured formation enthalpies by 0.07 eV per atom and volumes by 1% on average. Its competing phases and elements may have used any of our builds. Put on one zero, their energies agreed within 0.13 meV per atom in nine of ten, but about one magnetic run in fifty ended in another state."}, "notes": ["A learned potential took the relaxation's first steps, and DFT finished it. No distortion of lower symmetry was looked for, except any that an order of spins or orbitals brings, so the crystal may be unstable against one.", "The values with spin–orbit coupling rest on a further run, with no atom moved and the spins started along c. All the others leave it out.", "The hull is built from a list of measured and predicted phases of these elements, in the same method. Most of those were relaxed by a learned potential and then loosely by DFT, which in a few left the potential's cell as it was.", "In our tests the cohesive energies of 22 transition metals missed by 0.4 eV per atom on average, and a compound carries its elements' errors in proportion.", "A label such as O1 counts that element's sites, in the structure's order.", "The formation energy is relative to bcc K, fcc Ca, hcp Os and O₂ molecules.", "Our list of phases has no other structure of this formula, so none was compared.", "Its gap is called direct or indirect in the zone of the magnetic cell, which is twice as large as the crystal's primitive cell and folds its bands.", "The magnetic orders were compared without spin–orbit coupling, which is strong on Os, and can change which is lowest.", "r²SCAN can choose the wrong magnetic order, or give one to a crystal that really has none."], "caution": "Some of these results are doubtful; see the notes after them.", "structure": {"cell": {"a": 5.825, "b": 9.711, "c": 6.491, "beta": 107.79}, "sites": [["K", "4g", 0, 0.1696, 0], ["Ca", "4h", 0, 0.3376, 0.5], ["Os", "2c", 0, 0, 0.5], ["O", "4i", 0.2227, 0, 0.3211], ["O", "8j", 0.1965, 0.1426, 0.674]], "relaxed_in": "r²SCAN", "before_relaxation": {"source": "a calculated one from the Alexandria database", "space_group": "C2/m", "cell": {"a": 5.865, "b": 9.847, "c": 6.547, "beta": 107.15}, "sites": [["K", "4g", 0, 0.1687, 0], ["Ca", "4h", 0, 0.3367, 0.5], ["Os", "2c", 0, 0, 0.5], ["O", "4i", 0.2212, 0, 0.3224], ["O", "8j", 0.1971, 0.144, 0.6746]]}}, "values": {"formation_energy_eV_per_atom": -2.12, "energy_above_hull_meV_per_atom": 52, "cohesive_energy_eV_per_atom": 4.94, "band_gap_eV": 0.28, "gap_is_direct": false, "least_direct_gap_eV": 0.32, "density_g_per_cm3": 4.22, "volume_Å3_per_atom": 15.89, "magnetic_order": "antiferromagnetic", "kind_of_order_is_decided_in_this_method": true, "net_moment_μB_per_formula_unit": 0.0, "formation_energy_with_spin_orbit_eV_per_atom": -2.123, "band_gap_with_spin_orbit_eV": 0.25, "dimensions_of_bonding": 3, "is_polar": false, "nearest_neighbours_Å": {"Os–O": 1.93, "Ca–O": 2.3, "K–O": 2.66}, "neighbours": {"K": "6 O (2 at 2.66, 2 at 2.71 and 2 at 2.94 Å)", "Ca": "6 O (2 at 2.30, 2 at 2.32 and 2 at 2.38 Å) [CaO₆ octahedron, angles 71 to 102°]", "Os": "6 O (4 at 1.93 and 2 at 1.99 Å) [OsO₆ octahedron]", "O1": "1 Os at 1.99 Å, 2 Ca at 2.30 Å and 2 K at 2.66 Å", "O2": "1 Os at 1.93 Å, 2 Ca at 2.32 and 2.38 Å and 2 K at 2.71 and 2.94 Å"}, "shortest_distances_of_other_pairs_Å": {"Ca–Ca": 3.16, "Ca–Os": 3.28, "K–K": 3.29, "K–Ca": 3.63, "K–Os": 3.64}, "lowest_mixture_of_other_formulas": [{"formula": "K2OsO4", "space_group": "Amm2", "share_of_atoms": 0.636, "formation_energy_eV_per_atom": -1.574, "structure_is_from": "our own calculations"}, {"formula": "CaO", "space_group": "Fm-3m", "share_of_atoms": 0.364, "formation_energy_eV_per_atom": -3.219, "structure_is_from": "the Materials Project"}], "energy_above_that_mixture_meV_per_atom": 52}, "notes_on_the_results": {"notes": ["Through its 6 O, Ca shares edges with 3 Ca and 3 Os. Through its 6 O, Os shares edges with 6 Ca. That count leaves out K.", "Spin–orbit coupling changes the gap by at most a third, and on average narrows the direct gaps by under a third of the least one, so the bands are taken not to be inverted by it.", "Without a U, the gap in r²SCAN of a compound with moments on an open d shell can be several times too narrow."]}, "run_times": {"relaxation_and_ground_state": ["The learned potential PET-MAD, first guess at the structure, which DFT may not use (11 atoms): 15 s on 4 vCPUs (AMD EPYC).", "r²SCAN single point, 6 runs (11 atoms): from 12 s (100 k-points, light settings) to 31 s (128 k-points, spin-polarised, light settings) on 4 vCPUs (Intel Xeon), summing to 2.3 min.", "r²SCAN single point, 9 runs (spin-polarised): from 10 s (22 atoms, 60 k-points, light settings) to 43 s (22 atoms, 120 k-points) on 16 vCPUs (Intel Xeon), summing to 2.9 min.", "r²SCAN relaxation (11 atoms, 245 k-points, spin-polarised, 6 steps): 23 s on 16 vCPUs (Intel Xeon).", "r²SCAN single point with band energies, 3 runs (22 atoms, spin-polarised): from 13 s (45 k-points, bands at 13 k-points) to 94 s (120 k-points, bands at 127 k-points) on 16 vCPUs (Intel Xeon), summing to 2.2 min.", "r²SCAN+SOC single point with band energies, 2 runs (22 atoms, 45 k-points): 53 s (bands at 13 k-points) and 2.4 min (with a search for the band edges over many further k-points) on 16 vCPUs (Intel Xeon).", "Together these used 2.5 vCPU-hours."]}}